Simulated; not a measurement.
{"material": "amorphous Si₅₀Mg₄₀Li₁₀ oxide", "family": "silicate glasses and oxynitrides", "design": {"base": "Si", "second": "Li", "second_percent": 10, "third": "Mg", "third_percent": 40, "fourth": null, "fourth_percent": 0, "nitrogen": 0}, "nominal_atomic_percent": {"Li": 4.08, "Mg": 16.33, "O": 59.18, "Si": 20.41}, "method": "The learned potential PET-MAD-S 1.6 cooled 6 melts of about 98 atoms (starting temperature 3900 to 4200 K) at 110 to 120 K/ps, with its pressure corrected to DFT's, to 45% of their starting temperature, and then to 300 K in a few ps. r²SCAN+rVV10 then relaxed each glass's atoms and volume at 0 K. Springs kept the hot anions from pairing. So fast a quench leaves more disorder than a real glass has, and the composition may really crystallise or unmix. VASP then calculated the cells in r²SCAN+rVV10 at one k-point, without spin. A cell counts as relaxed if no force is over 0.15 eV/Å. A learned potential proposes how the ions follow a strain or a field, and directions in which it slides are pinned. That can leave one cell's modulus a fifth too high. The moduli are Voigt's averages, an upper bound. Neighbours are counted within 1.32 times the cation's usual distance to its three nearest anions, and their means are over the cations. The mean bond length averages each kind of bond's median. The formation energy is from the elements' crystals and molecules, whose runs had their own cutoff and k-meshes, with no correction. The electrons' responses are plain r²SCAN's. The spectrum is of independent electrons on a finer mesh, with the empty bands raised by HSE06's shift. Tauc's line is fitted where α is 30,000 to 200,000 per cm, and no gap is given where it ends well below the cells' lowest transitions. The index is at 633 nm, from ε∞ in a finite field, with that spectrum's dispersion.", "check_against_measurements": {"summary": "Against measurements on dense films and bulk glasses of oxides and oxynitrides, this method's mean error, and its root-mean-square error in a change, were: density 1% low and 5% (45 cases); Young's modulus 18% low and 21% (29 cases); index 1% high and 3% (34 cases); dielectric constant κ 3% low and 37% (76 cases); Tauc gap 13% low and 23% (31 cases, and 1 with no value). Over amorphous materials of all sorts, they were 1% high and 2% for 50 bond lengths, and 1% high and 13% for 53 coordination numbers. No formation energy or thermal conductivity was compared.", "properties": {"density": {"bar": "met", "least_change_taken_as_resolved": "12%"}, "Young's modulus": {"bar": "missed, with an error in a change of 21% (23% among films), against a bar of 11% and 64% for predicting no change", "least_change_taken_as_resolved": "26%"}, "refractive index": {"bar": "missed, with an error in a change of 4.1% among films, against a bar of 3.5% and 19% for predicting no change", "least_change_taken_as_resolved": "7%"}, "dielectric constant κ": {"bar": "missed, with an error in a change of 37% (45% among films), against a bar of 15% and 90% for predicting no change", "least_change_taken_as_resolved": "45%"}, "Tauc gap": {"bar": "missed, with an error in a change of 23%, against a bar of 9% and 39% for predicting no change", "least_change_taken_as_resolved": "26%"}, "mean bond length": {"bar": "missed, with an error in a change of 2.7% among films, against a bar of 2% and 22% for predicting no change", "least_change_taken_as_resolved": "4%"}, "mean coordination number": {"bar": "missed, with an error in a change of 13% (15% among films), against a bar of 10% and 69% for predicting no change", "least_change_taken_as_resolved": "17%"}}}, "density_g_per_cm3": {"mean": 2.61, "standard_error": 0.021, "cells": 6}, "youngs_modulus_gpa": {"mean": 80.907, "standard_error": 2.297, "cells": 5}, "refractive_index": {"mean": 1.565, "standard_error": 0.003, "cells": 4}, "static_dielectric_constant": {"mean": 7.087, "standard_error": 0.446, "cells": 4}, "tauc_gap_ev": {"mean": 5.996, "standard_error": 0.03, "cells": 4}, "mean_coordination": {"mean": 4.275, "standard_error": 0.024, "cells": 6}, "mean_bond_length_angstrom": {"mean": 1.832, "standard_error": 0.003, "cells": 6}, "formation_energy_ev_per_atom": {"mean": -2.946, "standard_error": 0.004, "cells": 6}, "reuss_lower_bound_on_youngs_modulus_gpa": 72.46, "neighbours": {"Li": {"O": {"number": 4.0, "median_distance_angstrom": 2.021}}, "Mg": {"O": {"number": 4.688, "median_distance_angstrom": 2.01}}, "O": {"Li": {"number": 0.276, "median_distance_angstrom": 2.021}, "Mg": {"number": 1.293, "median_distance_angstrom": 2.01}, "Si": {"number": 1.379, "median_distance_angstrom": 1.628}}, "Si": {"O": {"number": 4.0, "median_distance_angstrom": 1.628}}}, "spectrum": {"note": "Near and below the gap it includes the defect states that so fast a quench leaves.", "photon_energy_ev": [5.0, 5.5, 6.0, 6.5, 7.0, 7.5, 8.0, 8.5, 9.0], "epsilon_2": [0.0, 0.002, 0.019, 0.066, 0.172, 0.293, 0.496, 0.709, 0.908]}, "notes_on_the_results": {"remarks": ["Cell 2 gave no elastic constants. They came out unstable, which this method's noise can cause.", "HSE06's highest filled and lowest empty levels at Γ, which may be a defect's, lie 5.59, 5.60, 5.29, 5.59 eV apart in the cells. It puts the six levels on each side of the gap 1.14 eV further apart, on average, than r²SCAN does.", "Tauc's line is fitted to the cells' mean r²SCAN spectrum of independent electrons, raised by that much, where α is 30,000 to 200,000 cm⁻¹. α first reaches 10,000 cm⁻¹ at 6.40 eV and 100,000 cm⁻¹ at 7.95 eV.", "The cells' own indices are 1.561, 1.574, 1.565, 1.560, and those cells' mean density is 2.618 g/cm³."]}, "run_times": ["melt and quench on the learned potential PET-MAD-S 1.6 (with VASP's single points, to correct its pressure), 6 runs (98 atoms): 2,647 to 4,936 s each on 4 vCPUs (Intel Xeon).", "r²SCAN+rVV10 relaxation in VASP, 6 runs (98 atoms): 313 to 808 s each on 16 vCPUs (AMD EPYC).", "r²SCAN response to a field in VASP, 4 runs (98 atoms): 1,033 to 1,738 s each on 16 vCPUs (AMD EPYC).", "r²SCAN+rVV10 force constants in VASP, 4 runs (98 atoms): 424 to 807 s each on 16 vCPUs (AMD EPYC).", "r²SCAN+rVV10 elastic constants in VASP, 5 runs (98 atoms): 650 to 1,011 s each on 16 vCPUs (AMD EPYC).", "HSE06 levels in VASP, 4 runs (98 atoms): 122 to 151 s each on 16 vCPUs (AMD EPYC).", "r²SCAN optical spectrum in VASP, 4 runs (98 atoms): 543 to 679 s each on 16 vCPUs (AMD EPYC, Intel Xeon).", "r²SCAN+rVV10 elastic constants in VASP, with no result: 986 s on 16 vCPUs (AMD EPYC).", "r²SCAN response to a field in VASP (again, by damped steps, as the Born charges had missed their sum rule) (98 atoms): 1,427 s on 16 vCPUs (Intel Xeon)."]}